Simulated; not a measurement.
{"formula": "Pd2Pt5B2", "space_group": "P-1", "property": "electric field gradients and quadrupole couplings", "method": {"name": "r²SCAN", "program": "our DFT code", "known_error": "These runs use's own PAW data, which differ from the ground state's."}, "notes": ["The gradients are for atoms at rest. Vzz is the tensor's principal value of largest size. A coupling is the size of eQVzz/h, for the isotope's tabulated quadrupole moment Q (Stone, IAEA, INDC(NDS)-0833, 2021). A site's number counts its element's sites in the structure's order.", "Spin–orbit coupling is left out, which can move the gradients at and beside Pt. In our tests it moved some heavy elements' by next to nothing, and Bi's in Bi₂Se₃ by over half."], "caution": "Some of these results are doubtful; see the notes after them.", "structure": {"cell": {"a": 4.207, "b": 5.552, "c": 5.576, "alpha": 82, "beta": 83.55, "gamma": 82.94}, "sites": [["Pd", "2i", 0.1699, 0.6965, 0.4141], ["Pt", "1a", 0, 0, 0], ["Pt", "2i", 0.2737, 0.4438, 0.8714], ["Pt", "2i", 0.4061, 0.163, 0.2957], ["B", "2i", 0.3036, 0.1637, 0.6757]], "relaxed_in": "r²SCAN", "starting_structure": "a calculated one from the Alexandria database"}, "values": {"sites": {"Pd": {"Vzz_1e21_V_per_m2": 3.61, "asymmetry": 0.2, "isotope": "105Pd", "quadrupole_coupling_size_MHz": 57.6, "highest_NQR_line_MHz": 17.1}, "Pt1": {"Vzz_1e21_V_per_m2": -9.13, "asymmetry": 0.62, "Vzz_axis": "at 25° to its shortest bond (to B)"}, "Pt2": {"Vzz_1e21_V_per_m2": 9.98, "asymmetry": 0.73, "Vzz_axis": "towards a neighbouring B"}, "Pt3": {"Vzz_1e21_V_per_m2": 12.3, "asymmetry": 0.22, "Vzz_axis": "at 31° to its shortest bond (to B)"}, "B": {"Vzz_1e21_V_per_m2": -0.83, "asymmetry": 0.66, "isotope": "11B", "quadrupole_coupling_size_MHz": 0.812, "highest_NQR_line_MHz": 0.435}}}, "ground_state": {"method": "r²SCAN", "program": "our DFT code", "energy_above_hull_meV_per_atom": 25, "magnetic_order": "none"}, "notes_on_the_results": {"notes": ["By Löwdin's projections in our DFT code, Pt1's d orbitals hold 8.99 electrons, and dxy + dx²−y² − (dxz + dyz)/2 − dz² is +0.22, with z along the axis of Vzz; Pt2's d orbitals hold 8.91 electrons, and dxy + dx²−y² − (dxz + dyz)/2 − dz² is +0.18, with z along the axis of Vzz; Pt3's d orbitals hold 8.85 electrons, and dxy + dx²−y² − (dxz + dyz)/2 − dz² is +0.11, with z along the axis of Vzz. These counts move charge from anions to cations, so they compare only between sites with like neighbours, and to about 0.03 electron. A positive imbalance makes Vzz more positive, but uneven p orbitals, which aren't counted, often outweigh it.", "The gradient at Pd, Pt1, Pt2 and Pt3 is what is left of large parts that cancel. In our repeats of gradients over 0.3 × 10²¹ V/m² that passed our other checks, our DFT code's and VASP's sizes differed by over a quarter at 3 of 36 sites of Pd.", "At Pd and B, a coarser mesh of k-points may change the gradient by up to a quarter, or by 0.04 × 10²¹ V/m² where it is small.", "We haven't compared a gradient at Pt1, Pt2 and Pt3 with measurement, so the known error doesn't cover it."]}, "run_times": {"this_property": ["Our DFT code, r²SCAN single point with electric field gradients (9 atoms, 3,360 k-points): 2.0 min on 16 vCPUs (Intel Xeon).", "Our DFT code, r²SCAN single point with electric field gradients on a coarser k-mesh as a check (9 atoms, 1,584 k-points): 37 s on 16 vCPUs (Intel Xeon).", "Our DFT code, r²SCAN single point (9 atoms, 768 k-points): 28 s on 16 vCPUs (AMD EPYC).", "Together these used 49 vCPU-minutes."]}}